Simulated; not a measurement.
{"property": "adsorption energy", "adsorbate": "benzotriazole", "adsorbate_name": "benzotriazole", "adsorbate_formula": "C6H5N3", "surface": "dried amorphous SiO₂, with strained, exposed Si and 1.4 free OH per nm²", "series": ["Adsorption of aromatic rings on dried amorphous SiO₂, with strained, exposed Si and 1.4 free OH per nm², changing the ring", "Adsorption of benzotriazole on amorphous SiO₂, changing how the surface is ended"], "definition": "The energy of the slab with one adsorbate, less those of the relaxed clean slab and the free adsorbate, so that a negative one means binding. It has no zero-point, thermal or spin–orbit term.", "method": "Plane-wave PAW DFT, with a dipole correction and Gaussian smearing of 0.01 eV, extrapolated to none. r²SCAN+rVV10 relaxed the slabs at a cutoff of 570 eV with the Γ point. rev-vdW-DF2, RPBE-D3, HSE06-D3 and ωB97M-V are self-consistent single points on those structures, at 510 eV (570 for ωB97M-V). D3 is the dftd3 library's, with zero damping for RPBE and Becke–Johnson damping for HSE06. The free adsorbate is in a box, at Γ, relaxed from a conformer that the learned potential OrbMol chose. The DFT code's cutoffs are the middle of a smooth edge, and its single points have its search for lower electronic states. The slab's runs have no spin, and that with the adsorbate was tested for a magnetic state.", "slab": "The slab was cut from a glass that the learned potential PET-MAD-S 1.6 quenched from the melt, and that r²SCAN+rVV10 relaxed to zero stress. Its lower part is held, and the cut bonds there are capped with H or OH. That potential chose which silanols to condense, and annealed the top, and r²SCAN+rVV10 then chose among several forms. Its cell has 58 O, 29 Si and 8 H, and one adsorbate on one side, which is 0.69 per nm².", "search": "The learned potential PET-MAD with D3 and another learned potential proposed poses from 240 starts and 64 further moves. DFT took a few steps in 10 trials, and went on to relax 5. The search was for the whole molecule, and didn't look for its reactions, whose products may lie much lower. Starts were put in contact, so a barrier may lie between the gas and a structure here.", "known_errors": "Against 14 measured energies of small molecules on hydroxylated silica, r²SCAN+rVV10 failed our check. It missed them by 0.51 eV on average (95% of their mean), mostly binding too strongly, and changes between like cases by 0.30 eV (326%). The other methods' errors in the energies were 83% in rev-vdW-DF2, 78% in RPBE-D3, 101% in HSE06-D3 and 93% in ωB97M-V. All but one of those cases set a powder against the best site of a small patch of glass, which has deep hollows and strained Si. They leave out additions across a Si–O bond, by a rule made after the first results. On quartz, the one crystal, r²SCAN+rVV10's error was 5%. In 76 adsorptions of molecules on silicon and, less often, its oxide and nitride, mostly weak ones, the mean differences from our values corrected to CCSD(T) were 8% (0.05 eV) for r²SCAN+rVV10, 10% for rev-vdW-DF2, 12% for ωB97M-V, 15% for RPBE-D3 and 17% for HSE06-D3. In 70 random cases, two searches that were at least as thorough as this one differed by over 0.05 eV in five (by up to 1.2 eV, or about 50%), and in a sixth only one of them found a minimum with the molecule whole. So a lower structure is missed in a few per cent or more. In 25 cases, 1.3 to 2 times the area moved the energy by 0.02 eV on average (1%), and 0.19 at most. In 27 cases on nine crystalline faces, a slab half as thick again moved it by 0.01 eV on average (1%) and 0.08 at most, but on rutile TiO₂(110) the thickness moved it by up to 0.3 eV (12%). ", "notes": ["This is one patch of 1.5 nm² of one glass, whose sites differ from each other and from other patches'. It has strained small rings, and hollows about 5 Å deep. Its two silanols are a vicinal pair, with no hydrogen bond. One top Si is strongly flattened, and may be unusually reactive.", "The energies here count from a higher, metastable form."], "in_r²SCAN+rVV10": {"geometry": {"about": "A bond here is a distance within 0.4 Å of the sum of two covalent radii, or 0.3 Å with H.", "binding": "1 of its N is bonded to 1 Si of the surface.", "bonds_to_the_surface": {"adsorbate N (which had bonds to 1 C and 1 N) to surface Si (which had bonds to 4 O)": {"ang": [1.89], "bond_index_ICOBI": [0.5]}}, "height_of_its_lowest_N_over_the_outermost_O_ang": 0.37, "its_most_changed_bonds_free_and_adsorbed_ang": {"N–N": [[1.359, 1.325], [1.288, 1.299]]}, "angles_free_and_adsorbed_deg": {"at its bonded N": [[108.6], [111.2]]}, "largest_move_in_the_slab_but_for_H_ang": {"O": 0.39}, "shortest_distance_to_its_periodic_images_ang": 7.01}, "parts_of_the_energy_eV": {"straining_the_slab": 1.0, "straining_the_adsorbate": 0.09, "joining_the_two_in_those_shapes": -2.83}, "rVV10's_term_within_the_whole_eV": -0.35, "bader_charges_e": {"net_on_the_adsorbate's_atoms": 0.05, "at_its_closest_bonds_before_and_after": {"adsorbate N (which had bonds to 1 C and 1 N)": [-0.53, -0.86], "surface Si (which had bonds to 4 O)": [3.31, 3.33]}}, "dipole_of_the_free_adsorbate_debye": 4.06, "shift_of_the_vacuum_level_on_adsorption_eV": -1.66, "other_relaxed_structures": [{"binding": "1 of its N is bonded to 1 Si of the surface.", "closest_bonds": ["adsorbate N (which had bonds to 1 C and 1 N) to surface Si (which had bonds to 4 O), 1.90 Å"], "energy_from_the_same_zero_eV": -1.69}, {"binding": "No atom of it is within bonding distance of the surface. It donates 1 hydrogen bond and accepts 1 hydrogen bond.", "energy_from_the_same_zero_eV": -1.09}], "structure": {"about": "In Å, from the slab's nearest atom, with z along the outward normal.", "cell_ang": [[12.048, 0.0, 0.0], [-0.184, 12.041, 0.0], [0.0, 0.0, 31.0]], "adsorbate": ["C 0.37 -3.74 3.03", "C 1.21 -3.55 4.15", "C 1.82 -2.35 4.42", "C 1.57 -1.33 3.50", "N 1.98 -0.03 3.39", "N 1.48 0.57 2.32", "N 0.75 -0.31 1.71", "C 0.75 -1.51 2.38", "C 0.13 -2.73 2.12", "H -0.10 -4.71 2.87", "H 1.37 -4.39 4.82", "H 2.47 -2.21 5.27", "H 2.60 0.51 3.98", "H -0.50 -2.87 1.25"], "nearest_atoms_of_the_slab": ["Si 0.00 0.00 0.00", "O 0.93 -1.39 -0.50", "O -1.52 -0.85 0.14", "O -0.71 1.46 0.57", "O -1.79 -5.66 1.19", "O 0.57 -6.47 0.74", "O 1.03 0.99 -0.92", "H -2.74 -5.61 1.06", "Si -1.00 -6.81 0.36", "O 2.90 -4.79 0.99", "H 2.36 3.83 1.46", "Si 2.17 -6.22 0.56", "O -1.15 -2.17 -2.29", "Si -3.12 -0.47 -0.06", "Si 2.12 -1.86 -1.48"]}}, "orbital_levels_from_the_vacuum_eV": {"about": "A thin slab's edges differ from a thick crystal's, and may be those of either face. An empty level within 1.2 eV of the vacuum is left out.", "r²SCAN+rVV10": {"clean_slab_over_the_whole_zone": {"highest_filled": -8.0, "lowest_empty": -2.19}, "free_adsorbate": {"highest_filled": -6.32, "lowest_empty": -2.14}, "with_the_adsorbate_on_the_mesh": {"highest_filled": -5.93, "lowest_empty": -2.65, "shares_of_those_on_the_adsorbate": [0.01, 0.98]}}, "HSE06": {"clean_slab_over_the_whole_zone": {"highest_filled": -8.93, "lowest_empty": -2.01}, "free_adsorbate": {"highest_filled": -6.76, "lowest_empty": -1.8}, "with_the_adsorbate_on_the_mesh": {"highest_filled": -6.81, "lowest_empty": -2.26, "shares_of_those_on_the_adsorbate": [0.25, 0.98]}}}, "runs_below": "They are those on the slab with its adsorbate, and any that ran out of memory. The references' had like inputs, and are left out with their warnings. The first steps were stopped after six on purpose, which the DFT code can call a failure.", "run_times": ["relaxations with a learned potential, and not DFT (109 atoms): 52 s on one shared H100.", "search for poses with the learned potential PET-MAD-S 1.6.0 and D3 (109 atoms): 1,596 s on 16 vCPUs (AMD EPYC).", "r²SCAN+rVV10 first steps from several poses in the DFT code, 3 runs (109 atoms): 119 to 375 s each on 8 vCPUs (AMD EPYC).", "r²SCAN+rVV10 relaxation, 5 runs (109 atoms): 31 to 934 s each on 8 vCPUs (AMD EPYC, Intel Xeon).", "r²SCAN+rVV10 single point, 3 runs (109 atoms): 165 to 254 s each on 8 vCPUs (AMD EPYC).", "rev-vdW-DF2 and RPBE single points (109 atoms): 56 s on 8 vCPUs (AMD EPYC).", "HSE06 single point (109 atoms): 338 s on 8 vCPUs (AMD EPYC).", "run in the DFT code that needed more memory: 560 s on 8 vCPUs (AMD EPYC).", "ωB97M-V single point (109 atoms): 1,693 s on 16 vCPUs (Intel Xeon)."]}